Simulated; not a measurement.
{"formula": "Mg3PdAu4", "space_group": "P4/mmm", "property": "optical response and colour of a metal", "method": {"name": "r²SCAN", "program": "dft", "known_error": "In our tests on 21 metals, its reflectance near 633 nm missed the measured one by 4 percentage points in the median, but by 19 to 28 in copper, TiN and AuAl₂, and in an earlier test by 38 in VN."}, "notes": ["The spectrum is that of independent particles, without local fields or spin–orbit coupling. The free electrons' damping isn't calculated, but taken as 0.1 eV. The transitions between bands are smeared by 0.1 eV, and their lifetimes, which would smooth peaks and dips, are left out.", "A reflectance is a flat surface's at normal incidence, and the colour is that of its mirror reflection in daylight. They and ε are means over polarisations. The film is free-standing and has that mean ε, and the sunlight is AM1.5G. The sphere is far smaller than the wavelength, and a value for a range is a mean over photon energy.", "r²SCAN puts the filled d bands of Au too high, so any transitions from them begin too low, in a true metal by some tenths of an eV.", "The lowest plasmon is taken as the first energy at which ε₁ rises through zero with an ε₂ under 2, or under 5 if that zero is sharp."], "values": {"unscreened_plasma_energy_of_free_electrons_eV": 7.09, "least_unscreened_plasma_energy_over_polarisations_eV": 6.55, "polarisation_of_plasmon_and_onset": "across c", "lowest_plasmon_eV": null, "interband_onset_eV": null, "reflectance_percent": {"450 nm": 66, "550 nm": 69, "633 nm": 76, "650 nm": 77}, "permittivity_at_633_nm": {"ε1": -15, "ε2": 10}, "interband_ε2": {"0.5 eV": 111, "0.75 eV": 55, "1 eV": 22, "1.25 eV": 15, "1.5 eV": 15, "2 eV": 9.6, "3 eV": 6.8, "5 eV": 3.7}, "plasmonic_quality_−ε1/ε2_at_633_nm": 1.4, "colour_CIELAB": {"L*": 87, "a*": 3, "b*": 3, "C*": 4}, "sunlight_absorbed_by_an_opaque_piece_percent": 21, "daylight_through_a_10_nm_film_percent": 32, "width_of_hyperbolic_range_eV": 0.0, "absorption_of_a_small_sphere_in_water_um2_per_um3": {"400 to 700 nm": 20, "700 to 1350 nm": 2.6}, "mean_interband_ε2_from_800_to_2500_nm": 36}, "structure": {"cell": {"a": 4.33, "c": 7.24}, "sites": [["Mg", "1a", 0, 0, 0], ["Mg", "1b", 0, 0, 0.5], ["Mg", "1c", 0.5, 0.5, 0], ["Pd", "1d", 0.5, 0.5, 0.5], ["Au", "4i", 0, 0.5, 0.245]], "relaxed_in": "r²SCAN", "starting_structure": "a calculated one from the Alexandria database"}, "ground_state": {"method": "r²SCAN", "program": "dft", "energy_above_hull_meV_per_atom": 43, "magnetic_order": "none"}, "notes_on_the_results": {"notes": ["The free electrons' plasma energy is 7.09 eV (7.3 across c and 6.5 along c). The plasmon is given for light polarised across c, where the crystal conducts best. That polarisation's ε₁ first rises through zero at 8.01 eV, but with an ε₂ of 2.4 that is too damped to count as a plasmon. With such a loss a zero counts only if its width is under a fifth of its energy, and this one's width is more than that energy. That polarisation has no plasmon up to 24 eV.", "For light polarised across c, the ε₂ of the transitions between bands is already over 1 at 0.3 eV, the lowest energy that is looked at, so no onset is given.", "At 633 nm, by axis, ε is −17 + 9.4i across c and −11 + 12i along c. Depending on the polarisation, it reflects 80% across c and 69% along c, a contrast of 11 points.", "The absorption of a small sphere of it in water has no strong, clear peak between 0.5 and 5 eV, but rises to 97 μm² per μm³ by 5 eV. The sphere's plasmon needs ε₁ near −3.5 and a small ε₂.", "From 5.19 eV to 5.47 eV, ε₁ is negative for one polarisation and positive for another, and that is the widest of several such stretches. But to count as hyperbolic it has to be larger in size than ε₂ in both, and no such range is 0.05 eV wide. Within that stretch it comes nearest at 5.36 eV, where ε is −0.75 + 3.9i across c and 0.39 + 4.4i along c.", "The remaining notes are on the crystal's structure and ground state.", "The crystal's relaxation began in space group Pmma with 16 atoms in the primitive cell, and ended within 0.03 Å of the higher symmetry of space group P4/mmm."]}, "run_times": {"this_property": ["r²SCAN single point with independent-particle optics (8 atoms, 400 k-points, 100-point k-mesh for the optics, 111 bands, k·p interpolation between the k-points): 86 s on 4 vCPUs (Intel Xeon)."]}}